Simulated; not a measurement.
{"formula": "YMn4Al8", "space_group": "I4/mmm", "property": "magnetic ordering temperature, exchange couplings and magnons", "method": {"name": "r²SCAN linear response, with a classical Monte Carlo", "program": "The DFT code and UppASD 6.0.2"}, "notes": ["The spins are turned slightly, with all the electrons free to relax, and the energy is mapped on E = −Σ J e·e over pairs of unit vectors, so a positive J favours parallel spins.", "The Curie–Weiss temperature is much rougher than an ordering temperature, and can have the wrong sign where couplings compete.", "A coupling's neighbours are the number of such pairs that an atom of its first site has, on average.", "The remaining notes are on the crystal's structure and ground state.", "A non-collinear magnetic order, of which none was calculated, may be lower.", "r²SCAN can give a metal moments that are too large, or that the real one lacks, and can choose the wrong order."], "caution": "Some of these results are doubtful; see the notes after them.", "values": {"neel_temperature_K": 696, "mean_field_temperature_K": 950, "curie_weiss_temperature_K": -872, "model_keeps_the_order": true, "magnon_bandwidth_meV": 309, "fastest_magnon_speed_km_per_s": 110, "slowest_magnon_speed_km_per_s": 52, "mean_spins_with_what_they_induce_μB": {"Mn": 2.54}, "chief_couplings": [{"pair": "Mn–Mn", "distance_Å": 2.54, "neighbours": 2, "spins": "opposed", "J_meV": -31.8}, {"pair": "Mn–Mn", "distance_Å": 4.45, "neighbours": 4, "spins": "opposed", "J_meV": -21.5}, {"pair": "Mn–Mn", "distance_Å": 5.09, "neighbours": 2, "spins": "parallel", "J_meV": -46.0}, {"pair": "Mn–Mn", "distance_Å": 5.12, "neighbours": 4, "spins": "parallel", "J_meV": 21.5}, {"pair": "Mn–Mn", "distance_Å": 5.12, "neighbours": 4, "spins": "parallel", "J_meV": -4.9}, {"pair": "Mn–Mn", "distance_Å": 6.29, "neighbours": 2, "spins": "parallel", "J_meV": 12.8}, {"pair": "Mn–Mn", "distance_Å": 6.29, "neighbours": 2, "spins": "parallel", "J_meV": 0.1}, {"pair": "Mn–Mn", "distance_Å": 6.76, "neighbours": 8, "spins": "opposed", "J_meV": -4.7}, {"pair": "Mn–Mn", "distance_Å": 6.78, "neighbours": 4, "spins": "opposed", "J_meV": -5.5}, {"pair": "Mn–Mn", "distance_Å": 6.78, "neighbours": 2, "spins": "opposed", "J_meV": 3.3}, {"pair": "Mn–Mn", "distance_Å": 6.78, "neighbours": 2, "spins": "opposed", "J_meV": -0.7}]}, "measured": ["Measured: Curie-Weiss temperature 5 K (ThMn12 type)."], "structure": {"cell": {"a": 8.892, "c": 5.088}, "sites": [["Y", "2a", 0, 0, 0], ["Mn", "8f", 0.25, 0.25, 0.25], ["Al", "8i", 0.3421, 0, 0], ["Al", "8j", 0.2786, 0.5, 0]], "relaxed_in": "r²SCAN", "starting_structure": "a calculated one from the Materials Project"}, "ground_state": {"method": "r²SCAN", "program": "dft", "energy_above_hull_meV_per_atom": 0, "magnetic_order": "antiferromagnetic"}, "notes_on_the_results": {"notes": ["With all its spins parallel, the crystal lies 20 meV per spin above this order in r²SCAN, which is far less than in the model. So its spins don't follow the model, and none of these values can be relied on.", "In this calculation it is a metal.", "All of one atom's couplings add up to: Mn +246 meV. In such a sum each counts as positive where it favours this order. The model fades them out between 12 and 24 Å, and each sum is of the faded ones, though the chief couplings are given whole. Couplings that aren't listed change these sums markedly. In the model, parallel spins lie 236 meV per spin above this order, with the structure held.", "In the model this order is stable against every small turn, so no spiral, canting or other order lies lower.", "Couplings that oppose this order cancel 42% of those that favour it. The Monte Carlo's figure is sensitive to errors in that share.", "The magnons are from linear spin-wave theory without anisotropy. The higher magnons would be broadened by the electrons' spin flips.", "The response is on a k-mesh of 250 points, with a smearing of 0.1 eV.", "A metal's distant couplings converge slowly. In our test on 142 metals of up to 16 atoms, by the force theorem, a k-mesh 1.5 times as fine, with the couplings faded out by 36 Å, changed the mean-field temperature by a median 1%. It changed those stiffnesses and magnon speeds that we would give as values by a median 3%, and one in ten by over 14%, and it reversed the order's stability against small turns in 9 of the metals.", "The remaining notes are on the crystal's structure and ground state.", "Against the structure on which the magnetic orders were first compared, the lowest one's relaxation strains the crystal by up to 2.3%."]}, "run_times": {"this_property": ["r²SCAN single point (26 atoms, 54 k-points, spin-polarised, light settings): 12 s on 4 vCPUs (AMD EPYC).", "r²SCAN single point with exchange couplings (26 atoms, 250 k-points, spin-polarised): 16 min on 16 vCPUs (Intel Xeon).", "UppASD, classical Heisenberg Monte Carlo temperature scan with the model's ground state and spin waves (8 spins and 4,712 couplings per cell, supercells of some thousands of spins): 4.9 min on 4 vCPUs (AMD EPYC).", "Together these used 4.5 vCPU-hours."]}}